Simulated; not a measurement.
{"film": "amorphous In–Ga–Zn oxide (In:Ga:Zn = 3:1:2)", "defect": "one H in an oxygen vacancy", "series": "Single H atoms in oxygen vacancies in amorphous In–Ga–Zn oxide (In:Ga:Zn = 3:1:2), from site to site", "method": "Plane-wave PAW DFT in our DFT code, at the one k-point (¼, ¼, ¼) and at the film's own fixed lattice. r²SCAN found the structures, with the middle of a smooth cutoff at 330 eV in the searches and then at 540 eV. HSE06, DD-PBE0 and HISS are single points at those structures, at 510 eV. DD-PBE0 has 1/ε∞ = 0.26 of exact exchange, by the film's calculated ε∞, and HISS is a double range-separated hybrid. An even number of electrons was relaxed without spin, and then tested for a lower magnetic state in r²SCAN, but in the hybrids only at saddles with a narrow gap. \"HSE06, relaxed\" is no single point, but has each structure converged again in HSE06. At each charge DFT relaxed starting structures about the site, and for a full shell that stayed there a learned potential proposed more. The lowest form at the site was taken, which needn't be the lowest in the cell. Where hops were searched, it then settled, step by step, into any lower minimum that it reaches with its electrons kept, either over less than 0.2 eV or, if that minimum is no hop away, by a way no higher than its lowest hop. Values are for the settled form unless they say otherwise. Only forms with the H on metal were searched, and a hydroxyl beside trapped electrons may lie lower. Further electrons count as the defect's if a metal within 4.2 Å of the H has a good share of them, so their trap may be a new bond beside it. Some starts at −1 moved metals or an O by 1 to 3 Å to make room for one, and how fast such a form arises is unknown. The learned potential followed up only the first round of those starts, and only where that gave a new or lower form. A formation energy has the Fermi level at the conduction edge, counts O from ½O₂ and H from ½H₂ at rest, and has Kumagai and Oba's correction for a charge's images. A level (q/q′) is the Fermi level at which those charges tie. Levels are counted from the same method's conduction edge in the perfect cell, with its atoms at rest, so a negative one is in the gap and a positive one in the band. That edge is at Γ, from a 2×2×2 mesh. Electrons that spread over more than a quarter of the atoms are the band's, and give no value. Atoms' shares and charges, lengths and harmonic wavenumbers are r²SCAN's. A free energy adds the ideal gas and three modes for each atom that comes or goes, and no other change in the film's vibrations or edges. To see whether the glass itself had relaxed, each full shell's form was undone, with any missing O put back in the best of up to 25 holes. A form one hop away wasn't, and may include such a gain. It's the end of one of the lowest few hops, and others may end lower. In, Ga and Zn count as bonded to O within 2.65, 2.35 and 2.5 Å, and to H within 2.45, 2.2 and 2.25. A bond to O is broken or made if it passes that by 0.15 Å on both sides. Coordinates are in Å from the O, the vacant site, the H or the middle of two H.", "film's_making": "The film is modelled by 7 cubic, periodic and stoichiometric cells of 168 atoms, with no surface and no hydrogen of their own. A learned potential cooled each from a melt, at 10 K/ps from 1,900 to 700 K, at no pressure. 1 more of this film's cells was dropped for beginning to crystallise. r²SCAN relaxed the cells to zero pressure, though a cube keeps a shear stress of about 1 GPa, and aged them: it put a vacancy (neutral, and +2) or a proton at each O, or a hydride beside each metal atom, relaxed, undid that and relaxed again, and kept any form that was over 0.04 eV lower with no O–O or metal–metal bond. A wider search can still find lower ones. A sputtered or ALD film isn't made so, and its structure may differ.", "known_errors": "At 34 sites r²SCAN's search was repeated with twice the effort and another seed. Of their 60 forms, 49 kept their energy within 0.05 eV. Seven came out lower, by up to 0.4 eV (about 30% of r²SCAN's gap), and four higher, by up to 0.75. Forms in five compositions were relaxed again in cells eight times as large, in r²SCAN at the lower cutoff and with no new search. Some bare vacancies then gave their electrons to the band, and fell by 0.4 to 1.5 eV (30% of r²SCAN's gap or more), so the small cell can hold forms that a film wouldn't. They were all three neutral ones whose filled level lay within 0.3 eV of the conduction edge, three of 13 from there to 0.7, and seven of nine at +1 within 0.6, but none of 13 deeper forms. With electrons kept at the defect, 39 levels moved by 0.05 eV (root mean square; 4% of that gap), and 81 formation energies by 0.06, but 20 others, in which more than five atoms move over 0.5 Å, by 0.18 (15%). At the same structures, 16 r²SCAN levels differed in VASP by 0.04 eV, and 40 formation energies by 0.07 (root mean squares; 3 and 5% of the gap). From each method's conduction edge, 29 levels lay on average 0.57 eV higher in r²SCAN than in the RPA with G₀W₀'s edge, and 0.40 higher in HSE06 (19 and 14% of G₀W₀'s gap). DD-PBE0's and HISS's differed from the RPA's by 2 and 5% of it (root mean squares), though their gaps are 17% wider. Those tests were made before starts that rearrange the film were added at −1. With about twice the starts, that form's energy then stayed within 0.05 eV at 11 of 16 sites, fell at two, by up to 0.7 eV (about half of r²SCAN's gap), and rose at three, by up to 0.5. In cells eight times as large, 20 forms with two electrons trapped beside one H were relaxed again too. Five of the nine whose filled level lay over r²SCAN's conduction edge or within 0.3 eV of it gave them to the band, but none of 11 deeper ones. With their electrons kept, their levels moved by 0.05 eV (root mean square; 3% of r²SCAN's gap). ", "lab_check": "We found no measured thermodynamic level or formation energy of this defect in an amorphous film, so those and their trends with composition are unchecked. In crystalline ZnO, r²SCAN makes H on an O site a shallow donor, as is observed. Five of hydrogen's harmonic wavenumbers in crystalline ZnO and In₂O₃ were 5.3% from measured ones in r²SCAN (root mean square, with the stretches' anharmonicity taken out), which just misses our bar of 5%. This defect's two were 8% low and 5% high. HSE06's gap of amorphous InGaZnO₄ is 21% under measured ones, and DD-PBE0's and HISS's are 8 to 9% over.", "cell": {"atoms": "In36 Ga12 Zn24 O96", "side_Å": 13.04, "film's_density_g/cm³": 6.19}, "site": "cell 3, site 132 (In2Zn2), an O that was chosen at random, apart from its cell's others", "that_O_in_the_perfect_film": {"its_metals_(and_how_many_O_each_has)": "Zn at 1.96 Å (4 O), Zn at 2.03 Å (5 O), In at 2.16 Å (6 O), In at 2.23 Å (5 O)", "Bader_charge_e": -1.3, "electron's_potential_energy_over_the_mean_at_O_eV": 0.05}, "cell's_gap_eV": {"r²SCAN": 1.14, "HSE06": 2.22, "DD-PBE0": 3.0, "HISS": 3.11, "HSE06, relaxed": 2.29}, "calculated_static_permittivity_in_the_correction": 13.9, "charges": [{"charge": "+1", "starting_structures": "28", "hydrogen_is": "H on metal", "hydrogen": [{"nearest_O_Å": 2.77, "its_metals": "Zn at 1.67 Å (3 O), In at 1.95 Å (5 O)", "Bader_charge_e": -0.46}], "from_the_chosen_site_Å": 0.4, "film's_change": {"furthest_move": "Zn by 1.31 Å", "move_over_0.5_Å": "2 Zn and 1 In", "bonds_broken": "2 Zn–O", "bonds_made": "1 In–O and 2 Zn–O"}, "atoms_within_3.5_Å_xyz": "H 0.00 0.00 0.00; Zn 0.56 -1.08 -1.13; In -1.32 -0.35 1.39; O 1.97 -0.04 -1.95; O -2.69 0.77 0.24; O 0.92 -2.76 -0.11; O -2.12 -2.06 0.34; O -0.42 1.27 2.72; O -0.04 -1.49 2.71; Zn 1.37 1.87 2.11; Ga 2.80 1.15 -0.83; O 2.77 1.04 1.03; In -2.21 1.82 -1.54; O -0.50 -2.30 -2.38; Zn -0.95 -3.21 -0.63; O -1.02 3.23 -0.54; Zn 1.21 -2.69 1.80", "H's_wavenumbers_cm⁻¹": [1512, 920, 542], "formation_energy_eV": {"r²SCAN": 2.61, "HSE06": 2.63, "DD-PBE0": 2.98, "HISS": 3.22, "HSE06, relaxed": 2.66}, "of_which_the_images'_correction_in_r²SCAN_eV": 0.06, "to_add_for_a_free_energy_eV": {"note": "Those two gases can't be in equilibrium together. In H₂, water sets a far lower potential for O, which wasn't calculated."}}, {"charge": "0", "starting_structures": "8, of which 7 gave electrons to the conduction band", "hydrogen_is": "H on metal", "hydrogen": [{"nearest_O_Å": 2.785, "its_metals": "Zn at 1.71 Å (3 O), In at 1.97 Å (4 O)", "Bader_charge_e": -0.46}], "trapped_electrons": {"of_the_highest_filled_level": "In with 4 O has 25% (and gains 0.55 e), In with 4 O has 6% (and gains 0.25 e)", "closest_of_those_metals": "In–In at 3.09 Å, against 3.22 in the perfect film"}, "from_the_chosen_site_Å": 0.49, "film's_change": {"furthest_move": "O by 3.24 Å", "move_over_0.5_Å": "5 O, 3 Zn and 2 In", "bonds_broken": "4 In–O, 1 Ga–O and 4 Zn–O", "bonds_made": "4 In–O and 7 Zn–O"}, "trapped_electrons'_Kohn–Sham_level_eV": {"r²SCAN": -0.42, "HSE06": -1.01, "DD-PBE0": -1.74, "HISS": -1.61, "HSE06, relaxed": -0.98}}, {"charge": "−1", "starting_structures": "125, of which 90 gave electrons to the conduction band, 3 trapped their charge elsewhere in the film, 2 went to another place or bonding and 1 were passed over, as undoing such a form left the glass itself lower", "hydrogen_is": "H on metal", "hydrogen": [{"nearest_O_Å": 2.721, "its_metals": "Zn at 1.67 Å (3 O), In at 1.94 Å (5 O)", "Bader_charge_e": -0.48}], "trapped_electrons": {"of_the_highest_filled_level": "Ga with 3 O has 19% (and gains 0.69 e), Zn with 3 O has 11% (and gains 0.30 e), In with 5 O has 6% (and gains 0.19 e)", "closest_of_those_metals": "Ga–Zn at 2.56 Å, against 2.98 in the perfect film"}, "from_the_chosen_site_Å": 0.55, "film's_change": {"furthest_move": "O by 1.61 Å", "move_over_0.5_Å": "5 O, 2 Zn, 3 In and 1 Ga", "bonds_broken": "3 In–O, 1 Ga–O and 3 Zn–O", "bonds_made": "3 In–O and 4 Zn–O"}, "atoms_within_3.5_Å_xyz": "H 0.00 0.00 0.00; Zn 0.62 -1.00 -1.19; In -1.32 -0.30 1.40; Zn 0.46 2.31 0.84; O -2.62 0.73 0.08; O 1.90 0.13 -2.05; O 1.05 -2.62 -0.10; Ga 2.32 1.47 -0.70; O -1.97 -2.09 0.37; O -0.47 1.44 2.50; O 0.06 -1.30 2.72; In -2.10 1.94 -1.55; O -0.46 -2.25 -2.36; Zn -0.76 -3.22 -0.60; Zn 1.33 -2.51 1.83; O -0.94 3.25 -0.26; O 3.23 1.03 0.87", "H's_wavenumbers_cm⁻¹": [1533, 845, 549], "trapped_electrons'_Kohn–Sham_level_eV": {"r²SCAN": 0.0, "HSE06": -0.55, "DD-PBE0": -1.28, "HISS": -1.07, "HSE06, relaxed": -0.63}, "of_which_the_images'_correction_in_r²SCAN_eV": 0.1, "to_add_for_a_free_energy_eV": {"note": "Those two gases can't be in equilibrium together. In H₂, water sets a far lower potential for O, which wasn't calculated."}}], "stable_charge_at_the_conduction_edge,_before_any_hop": {"r²SCAN": "+1", "HSE06": "+1", "DD-PBE0": "+1", "HISS": "+1", "HSE06, relaxed": "+1"}, "those_methods_agree_on_it": true, "notes": ["At charge 0, in r²SCAN, the highest filled level lies over the conduction edge or within 0.6 eV of it, so in a larger cell the band may take its electrons.", "At charge 0, the form given is a separate and much higher structure, and not the lowest charge's form with one electron fewer, so no level is taken from it.", "At charge −1, in r²SCAN, the highest filled level lies over the conduction edge or within 0.3 eV of it, so in a larger cell the band may take its electrons.", "At charge −1, the film doesn't go back once the defect is undone, but in r²SCAN stays 0.05 eV over where it began."], "note_on_the_runs": "A run of rough relaxations has up to four, with the time of all and the steps of the longest.", "run_times": ["rough r²SCAN relaxations of a search, in our DFT code, 15 runs (168 atoms): 52 to 450 s each on 8 vCPUs (AMD EPYC).", "relaxations with a learned potential, and not DFT, 2 runs (168 atoms): 6 to 7 s each on one shared H100.", "rough r²SCAN relaxations of a search, in our DFT code, 58 runs (168 atoms): 95 to 2,022 s each on 4 vCPUs (AMD EPYC, AMD EPYC 9755, Intel Xeon).", "r²SCAN relaxation and single point, in our DFT code, 6 runs (168 atoms): 158 to 837 s each on 8 vCPUs (AMD EPYC, AMD EPYC 9755).", "single points in HSE06, DD-PBE0, HISS, with the search for lower states, in our DFT code, 3 runs (168 atoms): 44 to 146 s each on one H100.", "HSE06 relaxation and single point, in our DFT code, 3 runs (168 atoms): 32 to 65 s each on one H100.", "single points in HSE06, DD-PBE0, HISS, with the search for lower states, in our DFT code, 2 runs (168 atoms): 39 to 52 s each on one H200.", "HSE06 relaxation and single point, in our DFT code, 2 runs (168 atoms): 21 to 31 s each on one H200.", "r²SCAN force constants by finite differences, in our DFT code, 3 runs (168 atoms): 232 to 289 s each on 8 vCPUs (AMD EPYC, AMD EPYC 9755).", "the molecule O₂ in each method, in our DFT code (2 atoms): 46 s on one H200.", "the molecule H₂ in each method, in our DFT code (2 atoms): 46 s on one H200.", "single points in r²SCAN, HSE06, DD-PBE0, HISS, with the search for lower states, in our DFT code (168 atoms): 130 s on one H200.", "single points in HSE06, with the search for lower states, in our DFT code (168 atoms): 42 s on one H200."]}